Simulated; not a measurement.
{"formula": "LaGaOS2", "space_group": "Pbcm", "property": "point defect", "of": {"defect": "interstitial H"}, "method": {"name": "HSE06 supercell at one k-point, with the atoms held where r²SCAN left them after a search in PBEsol, and corrected for its size", "program": "VASP 6.6.1, with our DFT code for the band gap and the permittivities, and pydefect 0.10.1 for the correction", "known_error": "Hydrogen's levels were 0.09 eV from measured ones on average in eight semiconductors, though in wide gaps it came out deep where a shallow state is also seen."}, "notes": ["Charges from +1 to −1 were calculated, in a supercell of 80 atoms whose images lie 11.6 Å apart. There, at one mean-value k-point, away from Γ, VASP relaxed eleven defect structures with PBEsol, and then, with r²SCAN, the best at each charge that the defect held. A relaxation stops, often at its first step in the second functional, once it is predicted to gain under 4 meV more in the first or 8 meV in the second, and that gain is counted. One that runs out of steps may have up to 50 meV left. The size correction (after Kumagai and Oba) uses a static permittivity of 16 to 33 by axis.", "Only its likeliest places were calculated, so a lower one may have been missed. Only the nearest neighbours are listed, so longer bonds may be left out.", "The remaining notes are on the crystal's structure and ground state.", "A real form can lie above another if it is made at high pressure or temperature. DFT can also misrank two forms, as r²SCAN puts rutile above anatase, and hcp Co above bcc.", "The gap in r²SCAN is typically 20 to 30% too narrow, by our tests."], "caution": "Some of these results are doubtful; see the notes after them.", "structure": {"cell": {"a": 5.791, "b": 11.51, "c": 5.574}, "sites": [["La", "4d", 0.1501, 0.1075, 0.25], ["Ga", "4d", 0.4815, 0.8351, 0.25], ["O", "4c", 0.3758, 0.25, 0], ["S", "4d", 0.0999, 0.8452, 0.25], ["S", "4d", 0.3427, 0.5096, 0.25]], "relaxed_in": "r²SCAN", "starting_structure": "a calculated one from the Materials Project"}, "values": {"host_band_gap_eV": 3.04, "stable_charges": [1, -1], "transition_levels": [{"charges": "+1/-1", "above_valence_band_eV": 2.05, "below_conduction_band_eV": 0.99}]}, "ground_state": {"method": "r²SCAN", "program": "our DFT code", "energy_above_hull_meV_per_atom": 13, "magnetic_order": "none"}, "notes_on_the_results": {"notes": ["VASP then ran HSE06 on three of the defect's structures and on the perfect cell, with the atoms held. Those are the states that were stable in r²SCAN or might become so, and the hybrid hasn't tested any other charge. The valence-band top is the perfect cell's highest level, moved by r²SCAN's step from its k-point to the true top, and the gap of 3.0 eV is HSE06's by our DFT code.", "As the Fermi level rises through the gap, the defect's charge goes from +1 to −1. (+1/−1) lies 2.05 eV above the valence-band top and 0.99 eV below the conduction-band bottom. It takes more than one electron at once (negative U), and there the charge 0 lies 0.78 eV higher.", "Counting from the valence-band top, the study from r²SCAN's energies, in the same gap, has (+1/−1) at 1.97 eV.", "At a charge of +1, it has 1 O at 0.98 Å, and one Ga atom has moved 1.0 Å away from it. At a charge of −1, it has 1 Ga at 1.68 Å and 1 La at 2.29 Å.", "Much of the conduction-band bottom lies on La, whose 4f levels r²SCAN misplaces, so the defect's levels are less sure than usual.", "HSE06 often makes so wide a gap too narrow, by a few tenths of an eV or, in the widest, by over 2 eV, so levels may lie further from one edge or both than is given, and one just inside the true gap may be missed.", "The remaining notes are on the crystal's structure and ground state.", "The crystal lies 13 meV per atom above another structure of this formula, one built by analogy with a form of LaGaOSe₂, in space group Pca2_1."]}, "run_times": {"this_property": ["Our DFT code, r²SCAN single point (20 atoms, 24 k-points): 19 s on 4 vCPUs (Intel Xeon).", "Our DFT code, HSE06 single point with band energies (20 atoms, 24 k-points, bands at 3 k-points): 2.1 min on 16 vCPUs (AMD EPYC).", "Our DFT code, r²SCAN single point with band energies (20 atoms, 64 k-points, bands at 4 k-points): 35 s on 4 vCPUs (Intel Xeon).", "Our DFT code, r²SCAN DFPT Γ-point phonons, permittivity and Born charges with their ground state (20 atoms, 48 k-points, further k-points of its own for the field's response): 75 s on 16 vCPUs (AMD EPYC).", "pydefect, finite-size charge corrections, 14 runs: 2 to 3 s each on 4 vCPUs (AMD EPYC), summing to 32 s.", "Its runs, timed or not, include those on the perfect crystal, and the semilocal search for the defect's structures."]}}